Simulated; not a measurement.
{"formula": "TmNi2B2C", "space_group": "I4/mmm", "property": "relaxed structure and ground state", "method": {"name": "vdW-DF3-opt2", "program": "VASP 6.6.1", "in_general": "The crystal is relaxed with density functional theory in VASP, a plane-wave PAW code, using vdW-DF3-opt2, a nonlocal van der Waals functional, with spin. DFT starts from a learned potential's guess (PET-MAD or PET-OMat) where that lies near the starting structure, and from the starting structure too where the guess goes far. A few collinear magnetic orders are tried wherever a moment survives, and the relaxation keeps the starting symmetry unless such an order lowers it. All this is at 0 K, for perfectly ordered crystals, without zero-point energy, spin–orbit coupling or a Hubbard U. VASP gives the energies, forces and stresses, and our own optimiser moves the atoms and the cell, with the stress corrected for the finite cutoff.", "caveats": ["Holding 4f in the core can leave false steps in formation energy against La and Lu, which keep it in the valence. We haven't measured them in vdW-DF3-opt2. A frozen 4f shell overstates the lanthanides' contraction. In our r²SCAN tests against measured cells, insulators' volumes were typically 2% too large with Pr or Nd and 1 to 2% too small with Dy to Tm, against 0.5% too large with Y, La or Lu.", "Our PAW files hold the 4f electrons of Tm in the core, as those of a trivalent ion, so its 4f moments and levels are left out unless a method treats that shell by name."]}, "notes": ["Tm is calculated as trivalent, with its 4f electrons held in the core, so their moment and levels are left out.", "Holding 4f in the core can leave false steps in formation energy against La and Lu, which keep it in the valence. We haven't measured them in vdW-DF3-opt2. A frozen 4f shell overstates the lanthanides' contraction. In our r²SCAN tests against measured cells, insulators' volumes were typically 2% too large with Pr or Nd and 1 to 2% too small with Dy to Tm, against 0.5% too large with Y, La or Lu."], "values": {"volume_Å3_per_atom": 10.51, "density_g_per_cm3": 8.42, "formation_energy_eV_per_atom": -0.564, "band_gap_eV": 0.0, "magnetic_order_without_4f_moments": "none"}, "structure": {"cell": {"a": 3.475, "c": 10.443}, "sites": [["Tm", "2a", 0, 0, 0], ["Ni", "4d", 0, 0.5, 0.25], ["B", "4e", 0, 0, 0.3578], ["C", "2b", 0, 0, 0.5]], "relaxed_in": "vdW-DF3-opt2", "starting_structure": "a calculated one from the Materials Project", "before_relaxation": {"space_group": "I4/mmm", "cell": {"a": 3.493, "c": 10.482}, "sites": [["Tm", "2a", 0, 0, 0], ["Ni", "4d", 0, 0.5, 0.25], ["B", "4e", 0, 0, 0.358], ["C", "2b", 0, 0, 0.5]]}}, "notes_on_the_results": {"notes": ["Relaxed TmNi₂B₂C: space group I4/mmm, 6 atoms in the primitive cell, 10.51 Å³ per atom, 8.42 g/cm³", "Neighbours: Tm has 4 C at 2.46 Å, 8 B at 2.87 Å, 8 Ni at 3.14 Å and 4 Tm at 3.48 Å. Ni has 4 B at 2.07 Å, 4 Ni at 2.46 Å and 4 Tm at 3.14 Å [NiB₄ tetrahedron, angles 107 to 114°]. B has 1 C at 1.49 Å and 4 Ni at 2.07 Å. C has 2 B at 1.49 Å (180° apart) and 4 Tm at 2.46 Å.", "Formation energy: −0.564 eV per atom, from hcp Tm (space group P6_3/mmc), ferromagnetic fcc Ni (space group Fm-3m), α-rhombohedral B (space group R-3m) and graphite (space group P6_3/mmc).", "Magnetism: no moments. No lower state came from starting with parallel or opposed spins. Tm's 4f moment is left out, since its 4f electrons are held in the core.", "Band gap (vdW-DF3-opt2): none, so it is a metal. The density of states at the Fermi level, averaged over about 0.1 eV, is 0.58 per eV per atom."]}, "run_times": {"this_calculation": ["VASP, vdW-DF3-opt2 single point, 12 runs: from 27 s (6 atoms, 392 k-points, light settings) to 2.2 min (12 atoms, 196 k-points, spin-polarised, light settings) on 16 vCPUs, summing to 14 min.", "The learned potential PET-OMat, finite-difference Hessian to precondition DFT's relaxation, 2 runs (6 atoms): 8 to 9 s each on 4 vCPUs (AMD EPYC).", "VASP, vdW-DF3-opt2 relaxation, 2 runs (6 atoms): 2.0 min (288 k-points, 3 steps) and 2.7 min (800 k-points, 4 steps) on 16 vCPUs (AMD EPYC).", "VASP, vdW-DF3-opt2 single point with band energies (6 atoms, 800 k-points, bands at 172 k-points): 84 s on 16 vCPUs (AMD EPYC).", "Together these used 5.4 vCPU-hours."]}}